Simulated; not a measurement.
{"formula": "MnIn3Cl5", "space_group": "I4/mcm", "property": "effective masses", "method": {"name": "r²SCAN+U+rVV10 without spin–orbit coupling or phonons, as the bare bands' conductivity masses, averaged over each edge's carriers at 300 K", "program": "The DFT code and BoltzTraP2 26.3.1", "known_error": "We have no test on magnets, whose masses depend strongly on the functional and the U."}, "notes": ["A carrier's mass is the harmonic mean over directions.", "The distance to the next band is the least at one k-point, among the states within 0.1 eV of the edge.", "Spin–orbit coupling on its heavy atoms can change the masses markedly.", "Spin–orbit coupling splits a degenerate valence top, and can make the holes' density-of-states mass lighter.", "The moments are held in their order, which a real crystal may have lost at 300 K. Another order, even of nearly the same energy, can halve or double a heavy mass.", "These masses can depend strongly on the U, and with the same U two codes differed by a quarter in one of our tests. Real carriers in such a crystal may hop as small polarons, which are left out.", "Coordinates of k are in the reciprocal axes of the conventional cell.", "The remaining notes are on the crystal's structure and ground state.", "In our tests on five chlorides and bromides, the gap in r²SCAN with a U was up to 1.5 eV too narrow.", "r²SCAN+U+rVV10 can choose the wrong magnetic order, or give one to a crystal that really has none."], "values": {"electron_mass_mₑ": 0.74, "electron_masses_by_direction_mₑ": {"in the ab plane": 0.52, "along c": 4.8}, "electron_density_of_states_mass_mₑ": 1.1, "effective_density_of_conduction_states_at_300_K_per_cm3": 2.8e+19, "conduction_bottom_at": "zone-boundary point k = (0, 0, 1)", "distance_to_the_next_conduction_band_of_its_spin_eV": 0.58, "hole_mass_mₑ": 0.66, "hole_masses_by_direction_mₑ": {"in the ab plane": 0.46, "along c": 8.0}, "hole_density_of_states_mass_mₑ": 1.7, "effective_density_of_valence_states_at_300_K_per_cm3": 5.3e+19, "valence_top_at": "zone-boundary point k = (0, 0, 1)", "distance_to_the_next_valence_band_of_its_spin_eV": 0.0}, "structure": {"cell": {"a": 7.976, "c": 15.318}, "sites": [["Mn", "4b", 0, 0.5, 0.25], ["In", "4a", 0, 0, 0.25], ["In", "8h", 0.1524, 0.6524, 0], ["Cl", "4c", 0, 0, 0], ["Cl", "16l", 0.1646, 0.6646, 0.3462]], "relaxed_in": "r²SCAN+U+rVV10 (U = 1.7 eV on Mn)", "starting_structure": "a calculated one from the Alexandria database"}, "ground_state": {"method": "r²SCAN+U+rVV10", "program": "dft", "energy_above_hull_meV_per_atom": 48, "magnetic_order": "antiferromagnetic"}, "notes_on_the_results": {"notes": ["Two bands of one spin meet at the valence top, to within 5 meV."]}, "run_times": {"this_property": ["r²SCAN+U+rVV10 single point with band energies, 5 runs (18 atoms, 75 k-points, spin-polarised): from 31 s (bands at 20 k-points) to 3.7 min (bands at 320 k-points) on 16 vCPUs (Intel Xeon), summing to 11 min.", "BoltzTraP2, band interpolation and Boltzmann transport (18 atoms, 6 bands, 231 irreducible k-points): 2 s on 4 vCPUs (AMD EPYC).", "Together these used 2.8 vCPU-hours."]}}